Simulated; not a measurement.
{"formula": "Ni2FeSe6", "space_group": "C2/m", "property": "altermagnetism and spin splitting", "method": {"name": "r²SCAN+rVV10", "program": "dft", "known_error": "Its classing of a given order agreed with a second analysis for all 137 antiferromagnets in our tests, so it is as sure as the calculated order and structure."}, "notes": ["These values belong to the calculated collinear order, which may well not be the real one, and another order would have others.", "The remaining notes are on the crystal's structure and ground state.", "Without a U, r²SCAN+rVV10 can turn an insulating sulfide or selenide with moments into a metal, as r²SCAN did GaV₄S₈ in our tests, though most such metals had no gap in HSE06 either.", "r²SCAN+rVV10 can give a metal moments that are too large, or that the real one lacks, and can choose the wrong order."], "values": {"is_altermagnet": false, "largest_spin_moment_within_a_sphere_μB": 1.63}, "structure": {"cell": {"a": 18.451, "b": 3.508, "c": 5.119, "beta": 91.04}, "sites": [["Ni", "4i", 0.3333, 0.5, 1.003], ["Fe", "2b", 0, 0.5, 0], ["Se", "4i", -0.0547, 0, 0.2499], ["Se", "4i", 0.2783, 0, 0.2384], ["Se", "4i", 0.388, 0, 0.7625]], "relaxed_in": "r²SCAN+rVV10", "starting_structure": "a calculated one from the Alexandria database"}, "ground_state": {"method": "r²SCAN+rVV10", "program": "dft", "energy_above_hull_meV_per_atom": 40, "magnetic_order": "antiferromagnetic"}, "notes_on_the_results": {"notes": ["In the calculated order, spins are parallel out to 3.51 Å, and opposed in all of the Fe–Fe pairs at 5.12 Å and in all at 6.21 Å. The real crystal's pattern can be another.", "It isn't an altermagnet, since a translation takes one spin's atoms to the other's, which makes the two spins' bands the same at every k-point. None of the orders that were searched is one."]}}